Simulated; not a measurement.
{"formula": "CaPd2In", "space_group": "P6_3/mmc", "property": "electric field gradients and quadrupole couplings", "method": {"name": "r²SCAN", "program": "our DFT code", "known_error": "In our tests on 74 crystals, 83 quadrupole couplings of various elements lay typically 10% from the measured ones, and within 25% four times in five, though small ones can be far off."}, "notes": ["The gradients are for atoms at rest. Vzz is the tensor's principal value of largest size. A coupling is the size of eQVzz/h, for the isotope's tabulated quadrupole moment Q (Stone, IAEA, INDC(NDS)-0833, 2021).", "Spin–orbit coupling is left out, which can move the gradients at and beside In. In our tests it moved some heavy elements' by next to nothing, and Bi's in Bi₂Se₃ by over half.", "The gradient at Pd is what is left of large parts that cancel. In our repeats of gradients over 0.3 × 10²¹ V/m² that passed our other checks, our DFT code's and VASP's sizes differed by over a quarter at 3 of 36 sites of Pd and 12 of 55 of Pt."], "caution": "Some of these results are doubtful; see the notes after them.", "values": {"sites": {"Ca": {"Vzz_1e21_V_per_m2": -2.27, "asymmetry": 0.0, "isotope": "43Ca", "quadrupole_coupling_size_MHz": 2.24, "highest_NQR_line_MHz": 0.48}, "Pd": {"Vzz_1e21_V_per_m2": 0.91, "asymmetry": 0.0, "isotope": "105Pd", "quadrupole_coupling_size_MHz": 14.5, "highest_NQR_line_MHz": 4.34}, "In": {"Vzz_1e21_V_per_m2": 17.8, "asymmetry": 0.0, "Vzz_axis": "along c", "isotope": "115In", "quadrupole_coupling_size_MHz": 333, "highest_NQR_line_MHz": 55.5}}}, "structure": {"cell": {"a": 4.581, "c": 9.104}, "sites": [["Ca", "2c", "1/3", "2/3", 0.25], ["Pd", "4f", "1/3", "2/3", 0.5773], ["In", "2a", 0, 0, 0]], "relaxed_in": "r²SCAN", "starting_structure": "a calculated one from the Open Quantum Materials Database"}, "ground_state": {"method": "r²SCAN", "program": "our DFT code", "energy_above_hull_meV_per_atom": 10, "magnetic_order": "none"}, "notes_on_the_results": {"notes": ["By Löwdin's projections, In's p orbital along the axis of Vzz holds 0.63 electrons, and the two across it 0.78 each on average. These counts move charge from anions to cations, so they compare only between sites with like neighbours, and to about 0.03 electron. In our tests an imbalance of under 0.2 electron followed the gradient poorly.", "At Ca and Pd, a coarser mesh of k-points may change the gradient by up to a quarter, or by 0.04 × 10²¹ V/m² where it is small.", "The remaining notes are on the crystal's structure and ground state.", "Learned potentials relaxed some other structures of this formula and put them higher, and DFT didn't calculate them, so one may still be lower."]}, "run_times": {"this_property": ["Our DFT code, r²SCAN single point with electric field gradients (8 atoms, 2,916 k-points): 10 s on 16 vCPUs (AMD EPYC).", "Our DFT code, r²SCAN single point with electric field gradients (8 atoms, 1,372 k-points): 16 s on 4 vCPUs (AMD EPYC).", "Our DFT code, r²SCAN single point (8 atoms, 726 k-points): 19 s on 4 vCPUs (AMD EPYC).", "Together these used 5.0 vCPU-minutes."]}}